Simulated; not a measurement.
{"what": "The passage of one Zn atom through graphene with a six-atom hole (one ring) whose 6 rim atoms are replaced by N.", "series": ["Metals through graphene with a six-atom hole (one ring) whose 6 rim atoms are replaced by N (the metal changes)", "Zn through openings in graphene (the opening changes)"], "method": "Plane-wave PAW DFT in our DFT code, with a smooth cutoff about 510 eV, Gaussian smearing of 0.05 eV, a dipole correction and a search for lower electronic states at each minimum and top. Structures, and every value that names no other method, are from r²SCAN+rVV10 on a shifted 2×2 k-mesh, at its own lattice constant. The values of HSE06+rVV10, rev-vdW-DF2, RPBE are single points at those structures, and not their own minima or saddles. HSE06's rVV10 has our DFT code's own fitted damping. RPBE has no dispersion. Each value under energies includes the change that r²SCAN+rVV10 gave on a shifted 4×4 k-mesh. The periodic cell is neutral, with one guest, and the sheet free-standing, with no substrate, metal film or field. Energies are static, with no zero-point or thermal terms, and with collinear spin and no spin–orbit coupling.", "search": "The learned potential PET-MAD-S 1.6 proposed the structures: it dropped the atom on up to ten spots of each face (or of one, where they're alike) and put it at 16 random places in the sheet, all within 3.4 Å of the defect's middle. The minima and tops given here were then relaxed in r²SCAN+rVV10, with every atom free and the cell fixed, the tops by a climbing elastic band. The atom was also dropped into the widest channel in r²SCAN+rVV10 itself. The path is the lowest over all those hops, which may be joined through copies by symmetry. Hops that looked far lower than the highest weren't climbed. No path was tried on which the atom stays behind in place of one of the sheet's, so a lower route may exist. The landings and the path were chosen on the coarser k-mesh. In choosing the deepest minimum, one more within 0.15 eV of the lowest was also compared on the finer one.", "lab_check": "The barriers are unchecked, as we found no measured one for a metal's passage through a known opening. Against related measurements, mostly on supported sheets or bulk crystals, r²SCAN+rVV10 missed two of our marks. Taking a top under the free atom's energy plus 0.3 eV as passable, it gave 4 of 5 reported outcomes (3 of them inferred with DFT's help), but not the only one that was blocked, Au at bilayer silica. For K on graphene it gave a binding 46% (0.46 eV) stronger, and a height just over 7% lower, than those on graphite, against marks of 25% and 7%. It met our marks on 6 bond lengths in graphene's holes (1.2% off on average; 4 are EXAFS fits of N-doped carbon powders) and on adatoms' sites and magnetism (5 of 6 right, but not Co's site).", "known_errors": "The search can miss a lower path or minimum. A second one, with other random starts and twice the effort, moved 5 of 58 random cases' barriers by over 0.1 eV: one down by 0.4 eV (53%), and four up by 8 to 14%. Another learned potential led DFT to a barrier over 0.1 eV lower in 2 of 27 (by 4 to 5%), and to such a deeper minimum in 1 of 28 (by 7% of its binding). Cells about twice as large moved 10 barriers by 0.05 eV on average (1.5% of their mean, but 45% of the smallest), and their binding energies by up to 7%, though the cases that depend most on the k-mesh weren't among them. In 4 cases VASP, on the same structures, differed by up to 0.02 eV in the barrier (at most 8%) and up to 0.13 eV in the binding energy (29% of that one).", "definitions": "A minimum counts if the guest has pulled none of the sheet's atoms from its place and lies within 4.2 Å of the defect's axis, or else only where no other was found. A landing is the lowest such one that an atom dropped from that side relaxed into, which can lie within the sheet, or at which the proposed paths stopped at over 0.5 Å from the middle on that side, if the way from there has the same top. A barrier is the path's top over that landing, so it leaves out the energy to get away again afterwards. The binding energy is the free atom's and the empty sheet's, less that of the deepest minimum that counts, which needn't lie on the path. A height is over the sheet's middle plane, as that lies about the atom. The solid metal is hcp Zn.", "empty_sheet": {"cell": "C60N6", "unstrained_lattice_constant_A": 2.455, "faces_are_alike": true, "widest_straight_channel_radius_to_the_nuclei_A": 2.84, "buckling_A": 0.01, "cell_moment_muB": {"r²SCAN+rVV10": 0.0, "HSE06+rVV10": 0.0, "rev-vdW-DF2": 0.0, "RPBE": 0.0}, "work_function_of_the_upper_face_eV": 4.77, "about": "This is the lowest form that was found from starts near the plain cut. One whose atoms have hopped to other sites could be lower.", "largest_move_as_the_opening_relaxed_A": 0.07}, "free_atom_moment_muB": {"r²SCAN+rVV10": 0.0, "HSE06+rVV10": 0.0, "rev-vdW-DF2": 0.0, "RPBE": 0.0}, "outcome": "From above the atom relaxes as far as it does from below, so no barrier was found on the way in. What holds it back is the depth of its minimum. In r²SCAN+rVV10 the opening holds the atom 1.6 eV more tightly than the perfect sheet does, so getting away costs more than passing.", "energies": {"barrier_from_above_eV": {"r²SCAN+rVV10": 0.0}, "binding_energy_eV": {"r²SCAN+rVV10": 1.75, "HSE06+rVV10": 1.59, "rev-vdW-DF2": 1.33, "RPBE": 0.83}, "deepest_minimum_over_the_solid_metal_eV": {"r²SCAN+rVV10": -0.06}, "deepest_minimum_over_an_adatom_on_the_perfect_sheet_eV": {"r²SCAN+rVV10": -1.6, "HSE06+rVV10": -1.44, "rev-vdW-DF2": -1.2, "RPBE": -0.93}}, "agreement": {"binding_energy": "The 4 functionals span 0.92 eV (53% of r²SCAN+rVV10's value), and agree on the sign."}, "landing_from_above": {"height_A": 0.0, "nearest_neighbours_A": {"N": [1.96, 1.96]}, "guest_hirshfeld_moment_muB": 0.0, "guest_bader_charge_e": 1.23, "largest_move_of_a_sheet_atom_A": 0.06, "cell_moment_muB": {"r²SCAN+rVV10": 0.0, "HSE06+rVV10": 0.0, "rev-vdW-DF2": 0.0, "RPBE": 0.0}, "work_function_of_the_upper_face_eV": 4.06}, "structures": {"about": "Cartesian positions in Å, from r²SCAN+rVV10, of the guest and of 24 of the sheet's atoms about its way.", "cell": [[14.728, 0.0, 0.0], [-7.364, 12.755, 0.0], [0.0, 0.0, 14.0]], "empty": ["C -1.16 3.50 0.00", "N 0.00 2.84 0.00", "C -1.22 4.94 0.00", "C 2.45 -2.76 0.00", "N 2.46 -1.42 0.00", "N 2.46 1.42 -0.01", "C 3.62 0.74 -0.01", "C 1.16 3.50 -0.01", "C 2.45 2.76 -0.01", "C 1.22 4.94 0.00", "C 3.62 -0.74 -0.01", "C 4.89 -1.41 -0.01", "C 4.89 1.41 -0.01", "C 3.67 3.53 -0.01", "C -3.62 0.74 0.01", "C -2.45 -2.76 0.01", "C -1.16 -3.50 0.01", "C -3.62 -0.74 0.01", "N -2.46 -1.42 0.01", "N -2.46 1.42 0.00", "C -3.66 3.53 0.00", "C -2.45 2.76 0.00", "N 0.00 -2.84 0.00", "C 1.16 -3.50 0.00"], "landing_from_above": ["Zn 0.53 0.93 0.00", "C -1.19 3.49 0.00", "N 0.02 2.81 0.00", "C -1.22 4.92 0.00", "C 2.44 -2.75 0.00", "N 2.44 -1.41 0.00", "N 2.43 1.42 0.00", "C 3.61 0.72 0.00", "C 1.22 3.53 0.00", "C 2.45 2.82 0.00", "C 1.23 4.94 0.00", "C 3.62 -0.73 0.00", "C 4.89 -1.41 0.00", "C 4.87 1.40 0.00", "C 3.67 3.54 0.00", "C -3.60 0.73 0.00", "C -2.45 -2.76 0.00", "C -1.17 -3.50 0.00", "C -3.61 -0.75 0.00", "N -2.45 -1.42 0.00", "N -2.44 1.41 0.00", "C -3.67 3.53 0.00", "C -2.45 2.77 0.00", "N 0.00 -2.83 0.00", "C 1.16 -3.50 0.00"]}, "run_times": ["relaxation with r²SCAN+rVV10 in our DFT code (2 atoms): 4 s on 8 vCPUs (AMD EPYC).", "starting structures, relaxed by the learned potential PET-MAD-S 1.6 (66 atoms): 56 s on 4 vCPUs (AMD EPYC).", "r²SCAN+rVV10 relaxations in our DFT code, with searches for lower electronic states, 8 runs (66 to 67 atoms): 58 to 1,139 s each on 16 vCPUs (AMD EPYC, Intel Xeon).", "a search for resting places and paths, by the learned potential PET-MAD-S 1.6 (67 atoms): 82 s on 8 vCPUs (Intel Xeon).", "single points in our DFT code, with searches for lower electronic states, by r²SCAN+rVV10, rev-vdW-DF2, RPBE, 4 runs (1 to 67 atoms): 21 to 774 s each on 16 vCPUs (AMD EPYC, AMD EPYC 9755).", "HSE06+rVV10 single point in our DFT code, started from r²SCAN+rVV10's, with searches for lower electronic states, 3 runs (1 to 67 atoms): 19 to 32 s each on one H200.", "r²SCAN+rVV10 relaxation of the solid metal in our DFT code (2 atoms): 8 s on 8 vCPUs (AMD EPYC)."]}